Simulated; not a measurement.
{"formula": "YCo12B6", "space_group": "R-3m", "property": "surface energy and work function", "of": {"face": "(1 0 -1 1)", "terminations": ["Y, with 2 Co at 0.72 Å beneath it as cut", "2 Co, with Co at 0.29 Å beneath it as cut"]}, "method": {"name": "r²SCAN on a slab", "program": "dft", "known_error": "In our r²SCAN tests on four faces of Fe and Ni, work functions were 0.25 to 1.0 eV too low, and Fe's mean surface energy matched measurement; other magnets' are untested."}, "notes": ["The slab was started in the crystal's magnetic order, and no other was tried at the face.", "The surface stress is rough: in our test on one face of a metal, it went from 0.8 to 1.9 N/m with the mesh and the thickness.", "The moments are sizes, for each element's outermost atoms, however deep those lie. Each is within a sphere whose radius is about 0.4 of its atom's shortest bond, so a change in that bond at the face changes the value by that alone.", "The cut breaks 26.4 Co–Co (2.46 to 2.51 Å), 26.4 Y–Co (3.07 to 3.21 Å), 11.7 Co–B (2.02 Å) and 8.8 Y–B (3.00 Å) bonds per nm², for the two new faces together.", "The slab's two sides differ, so its energy and stress are their means, and any pair of numbers is in the order of the terminations.", "The slab is bare and stoichiometric. A learned potential (PET-OMat) chose its cut and starting positions, from which r²SCAN relaxed it, with its middle held. A reconstruction may have been missed, and no other thickness was tried.", "The remaining notes are on the crystal's structure and ground state.", "r²SCAN puts the magnetic metals Cr, Fe and Co too low in energy beside many of their compounds, so one that has been made can seem unstable, most of all where that element is among its competing phases.", "r²SCAN can give a metal moments that are too large, or that the real one lacks, and can choose the wrong order."], "values": {"mean_surface_energy_J_per_m2": 2.55, "work_function_eV": [3.56, 4.23], "mean_tensile_surface_stress_averaged_over_directions_N_per_m": 1.6, "outer_atoms_move_out_from_slab_middle_A": [{"Y": -0.39}, {"Co": -0.04}], "moment_within_spheres_of_topmost_atoms_μB": [{"Co": 1.29}, {"Co": 1.38}], "their_moment_within_spheres_in_the_crystal_μB": [{"Co": 0.46}, {"Co": 0.46}]}, "structure": {"cell": {"a": 9.342, "c": 7.358}, "sites": [["Y", "3a", 0, 0, 0], ["Co", "18g", 0.3674, 0, 0.5], ["Co", "18h", 0.0907, 0.9093, 0.3671], ["B", "18h", 0.1493, 0.8507, 0.6199]], "relaxed_in": "r²SCAN", "starting_structure": "a calculated one from the Materials Project", "slab": {"atoms": 38, "thickness_A": 10.9, "surface_cell": {"a": 5.93, "b": 5.93, "gamma": 104.1}}}, "ground_state": {"method": "r²SCAN", "program": "dft", "energy_above_hull_meV_per_atom": 22, "magnetic_order": "ferromagnetic"}, "notes_on_the_results": {"notes": ["Another cut of this face gives 2.55 J/m²."]}, "run_times": {"this_property": ["The learned potential PET-OMat, first guess at the structure, which DFT may not use (19 atoms): 11 s on 4 vCPUs (Intel Xeon).", "The learned potential PET-OMat, screening and relaxations of candidate slabs, 4 runs: from 61 s (at most 96 atoms, 1 face) to 4.9 min (at most 96 atoms, 10 faces) on 16 vCPUs (AMD EPYC), summing to 11 min.", "r²SCAN relaxation in a fixed cell, 4 runs (spin-polarised, cell with vacuum): from 3.4 min (57 atoms, 25 k-points, 7 steps) to 6.3 min (57 atoms, 35 k-points, 7 steps) on 16 vCPUs (AMD EPYC), summing to 19 min.", "r²SCAN single point, 8 runs (spin-polarised): from 84 s (19 atoms, 1,200 k-points) to 5.6 min (57 atoms, 80 k-points, cell with vacuum) on 16 vCPUs (AMD EPYC), summing to 27 min.", "Together these used 15 vCPU-hours.", "These runs were for 4 cuts of its faces together."]}}